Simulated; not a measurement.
{"fragment": "C", "formula": "C", "covered_by": "O*, 21 in the cell, or 19.7 a nm²", "face": "Rh(211)", "about": "Part of a network of reactions for the thermal atomic layer deposition of Rh on itself. The slab was cut from the crystal at rev-vdW-DF2's lattice (a = 3.811 Å), and is 8.4 Å thick, with its lowest 50% of atoms held. It has (111) terraces three atoms wide, between (100) steps. In rev-vdW-DF2's tests of this slab with Cl, CO and an adatom, a finer k-mesh than the energies' moved an energy of adsorption by up to 0.02 eV (1.3%), a wider cell (where the site was the same) by 0.006 eV (0.4%), and more held layers by 0.03 eV (1.7%), where the percentages are of those energies' mean size. The clean slab has no moment in rev-vdW-DF2, but r²SCAN+rVV10 has a magnetic state that is 2 meV an atom lower, which isn't used.", "method": "Plane-wave PAW DFT in our DFT code. rev-vdW-DF2 made the structures and vibrations, from starts that learned potentials proposed, and r²SCAN+rVV10, optB88-vdW and RPBE are single points on those structures. optB88-vdW is close kin to rev-vdW-DF2, so their agreement shows little. RPBE has no dispersion, so it binds large fragments too weakly, to the slab and to each other. A star marks what is adsorbed. Energies are electronic, with no zero-point energy unless they say so. PET-MAD ran with D3 dispersion. The slab is Rh72, with its lowest 36 atoms held, in a cell of 1.07 nm² by 25 Å, with a dipole correction. Its k-mesh is 2×2 shifted for structures and 3×3 for energies, which are extrapolated from a Gaussian smearing of 0.2 eV. Each energy had a search for lower electronic states. rev-vdW-DF2's also tested for a magnet, and the other methods have spin only where it found one. In a bond or a structure the slab's atoms are marked (s) and the layer's (l), and z is from the slab's highest atom under the layer alone. Atoms count as bonded within 1.22 times the sum of their covalent radii plus 0.1 Å, and hollows of different stacking aren't told apart. Wavenumbers are with the slab held still, so by the reduced mass the stretch of a bond to one of its atoms is too low, by up to about half where that atom is much the lighter. The layer is held still too, so the stretch of a heavy atom's bond to one of its light atoms can be several times too low. The layer's copies are spectators, and whatever the equation names is added to them. Every structure has that same count, which stay whole on the slab but are arranged anew, and its energy is taken against the layer alone, as its own search arranged it, which needn't be the lowest way. What is added can squeeze the spectators into the rest of a small cell, which can cost more than on a wide face at this coverage. Only a metal atom that is added, bare or in a complex, may bond to spectators, and not if one of its ligands is their like. Any other bond to one counts as another species, and so as another step. Whether such a layer would form, or last at a process's temperature, isn't tested here.", "the_layer_alone_in_rev-vdW-DF2": {"copies_by_their_bonds": {"O to 3 Rh": 9, "O to 4 Rh": 6, "O to 2 Rh": 6}, "copies_under_a_slab_atom": 6, "it_rebuilds_the_face": "It moves atoms of the slab by up to about 1.5 Å."}, "known_errors": ["Against 9 binding energies of H, O and small molecules on Ru, Rh and Ir, derived from measurements, the mean absolute error was 0.33 eV (29% of the mean size) in rev-vdW-DF2, 0.49 (43%) in r²SCAN+rVV10, 0.33 (29%) in optB88-vdW and 0.29 (25%) in RPBE. In rev-vdW-DF2, all of them were too strong. RPBE's error is mostly that of NH₃ and two alkanes, which it binds too weakly or not at all. In rev-vdW-DF2, 7 differences between them of over 0.2 eV (0.61 on average) were 25% off, and 100% had the right sign. So rev-vdW-DF2 missed our pass mark (0.2 eV and 25%, with differences under 50% off and 85% right in sign). Trends between faces are barely tested. No measured case had a halogen, a precursor or a large ligand, or was on Mo or a compound.", "That check is of clean faces. Among spectators only two values were checked, water's binding among O on Ru and CO's barrier to burning among O on Rh (with 0.44 of a layer, against the measured 0.5), and the mean absolute error was 0.18 eV (20% of the mean size) in rev-vdW-DF2, 0.33 (37%) in r²SCAN+rVV10, 0.18 (21%) in optB88-vdW and 0.27 (30%) in RPBE. These are too few for a pass.", "A lower arrangement may exist. A fragment that is no step's reactant has seldom had such a start.", "Of 161 random states and tops on covered faces, a search twice as long from another seed found one lower by over 0.1 eV for 29 (18%), by 1.12 eV at most, and only a higher one for 25. It found one for 1 of the 2 that had none.", "In 14 random cases with no spin in the narrower cells, VASP's r²SCAN+rVV10 gave the saddles' heights over their two ends within 0.008 eV of this program's on average (1.0% of their mean size), and 0.04 eV at worst."], "search": "The learned potential PET-MAD relaxed 124 starts, and then 64 changes to the lowest. Some were set aside, as two spectators came within bonding distance (50 starts); one of the slab's atoms left its site (15 starts); it bonded to a spectator (9 starts); a spectator rose out of contact with the slab (9 starts). Another learned potential relaxed the lowest again. DFT relaxed 5 of the proposed structures.", "reaction": "CH4(g) → C* + 2 H2(g)", "its_energy_eV": {"covered": {"rev-vdW-DF2": 2.54, "r²SCAN+rVV10": 2.61, "optB88-vdW": 2.63, "RPBE": 2.78, "range": "0.24 eV, 9% of their mean size (0.09 eV without RPBE)", "signs": "agree"}, "clean": {"rev-vdW-DF2": 0.93, "r²SCAN+rVV10": 0.93, "optB88-vdW": 1.07, "RPBE": 1.34}}, "rise_from_the_clean_face_eV": {"rev-vdW-DF2": 1.61, "r²SCAN+rVV10": 1.68, "optB88-vdW": 1.56, "RPBE": 1.44, "range": "0.24 eV, 15% of their mean size (0.12 eV without RPBE)", "signs": "agree"}, "in_rev-vdW-DF2": {"bonded": "C to 5 Rh", "bonded_on_the_clean_face": "C to 5 Rh", "bonds_to_the_slab_Å": {"C1–Rh(s)": [1.95, 2.03, 2.03, 2.08, 2.08]}, "bader_charge_e": -0.56, "work_function_eV": {"the_layer_alone": 7.13, "with_it": 7.22}, "wavenumbers_cm-1": "360 459 646", "to_the_nearest_spectators_Å": ["C1–O(l) 3.24", "C1–O(l) 3.25", "C1–O(l) 3.39"], "structure_Å": "C1 0.00 0.00 -2.03; Rh(s) 1.36 -0.46 -3.46; Rh(s) -0.72 1.24 -3.46; Rh(s) 0.00 -2.07 -1.76; Rh(s) -2.02 -0.41 -1.77; Rh(s) 0.10 0.14 -0.08; O(l) 2.85 1.32 -1.23; O(l) 0.73 3.06 -1.23; O(l) 1.12 -2.64 -0.23"}, "doubts": ["Some of these results are doubtful; see the notes after them."], "notes_on_the_results": {"doubts": ["C*, with the layer, moves an atom of the slab by about 1.32 Å, so it doesn't simply lie on the face as that was cut.", "In rev-vdW-DF2 1 of 5 starts of C* didn't stay as they were. The lowest of those moved an atom of the surface by 2.4 Å, 0.37 eV below the given state, which may be short-lived."]}, "run_times": ["a search for a fragment's layers with the learned potential PET-MAD (97 atoms): 5,657 s on 16 vCPUs (AMD EPYC).", "anneals by molecular dynamics, and relaxations with a learned potential, and not DFT (93 atoms): 70 s on one shared H100.", "relaxations with a learned potential, and not DFT, 2 runs (93 to 94 atoms): 1 s each on one shared H100.", "rev-vdW-DF2 relaxation of a slab in our DFT code, 10 runs (93 to 94 atoms): 88 to 340 s each on 16 vCPUs (AMD EPYC, Intel Xeon).", "rev-vdW-DF2 single point on a slab in our DFT code, with a search for lower electronic states, 3 runs (93 to 94 atoms): 38 to 2,070 s each on 16 vCPUs (AMD EPYC, Intel Xeon).", "a search for a fragment's poses with the learned potential PET-MAD (73 atoms): 63 s on 16 vCPUs (AMD EPYC).", "a search for a fragment's poses among spectators with the learned potential PET-MAD (94 atoms): 1,072 s on 16 vCPUs (AMD EPYC).", "r²SCAN+rVV10 single point on a slab in our DFT code, with a search for lower electronic states, 2 runs (93 to 94 atoms): 473 to 514 s each on 16 vCPUs (AMD EPYC, Intel Xeon).", "optB88-vdW single point on a slab in our DFT code, with a search for lower electronic states, 2 runs (93 to 94 atoms): 72 to 86 s each on 16 vCPUs (AMD EPYC).", "RPBE single point on a slab in our DFT code, with a search for lower electronic states, 2 runs (93 to 94 atoms): 58 to 63 s each on 16 vCPUs (AMD EPYC).", "rev-vdW-DF2 force constants of an adsorbate by finite differences in our DFT code (94 atoms): 180 s on 16 vCPUs (AMD EPYC)."]}